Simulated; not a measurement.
{"formula": "TlAsSe2", "space_group": "P2_1/c", "property": "relaxed structure and ground state", "method": {"name": "PBE+D3", "program": "dft", "in_general": "The crystal is relaxed with density functional theory in a plane-wave PAW code, using PBE+D3, with spin. That is PBE, a GGA functional, with the D3(BJ) correction for dispersion forces. DFT starts from a learned potential's guess (PET-MAD or PET-OMat) where that lies near the starting structure, and from the starting structure too where the guess goes far. A few collinear magnetic orders are tried wherever a moment survives, and the relaxation keeps the starting symmetry unless such an order lowers it. All this is at 0 K, for perfectly ordered crystals, without zero-point energy, spin–orbit coupling or a Hubbard U.", "caveats": ["Spin–orbit coupling, which is left out, may narrow or close this gap. In our tests on 202 insulators with thallium, pooled over methods from PBE and r²SCAN to hybrids and G₀W₀, it took 0.15 eV off the gap in the median, and up to 1.0."]}, "values": {"volume_Å3_per_atom": 26.82, "density_g_per_cm3": 6.77, "formation_energy_eV_per_atom": -0.224, "band_gap_eV": 0.77, "least_direct_gap_eV": 0.84, "magnetic_order": "none"}, "structure": {"cell": {"a": 6.213, "b": 23.563, "c": 12.356, "beta": 108.39}, "sites": [["Tl", "4e", 0.0444, 0.1774, 0.2717], ["Tl", "4e", 0.1334, 0.5683, 0.6105], ["Tl", "4e", 0.1496, 0.0755, 0.6158], ["Tl", "4e", 0.3281, 0.1763, 0.9984], ["As", "4e", 0.2234, 0.7009, 0], ["As", "4e", 0.3907, 0.6918, 0.7441], ["As", "4e", 0.4141, 0.5534, 0.3653], ["As", "4e", 0.4169, 0.0556, 0.3904], ["Se", "4e", 0.0165, 0.6878, 0.7694], ["Se", "4e", 0.1602, 0.699, 0.4926], ["Se", "4e", 0.2071, 0.0621, 0.1582], ["Se", "4e", 0.2227, 0.5631, 0.1507], ["Se", "4e", 0.3534, 0.0463, 0.8764], ["Se", "4e", 0.3486, 0.5453, 0.8862], ["Se", "4e", 0.412, 0.19, 0.5391], ["Se", "4e", 0.4552, 0.7082, 0.2279]], "relaxed_in": "PBE+D3", "starting_structure": "a measured one from the Crystallography Open Database", "before_relaxation": {"space_group": "P2_1/c", "cell": {"a": 6.243, "b": 23.633, "c": 12.356, "beta": 106.66}, "sites": [["Tl", "4e", 0.0498, 0.1782, 0.2779], ["Tl", "4e", 0.1452, 0.5642, 0.6038], ["Tl", "4e", 0.152, 0.0743, 0.6166], ["Tl", "4e", 0.3366, 0.1716, 0.9951], ["As", "4e", 0.2152, 0.7027, 0.0051], ["As", "4e", 0.3765, 0.6894, 0.7474], ["As", "4e", 0.4101, 0.554, 0.3598], ["As", "4e", 0.4202, 0.0562, 0.3914], ["Se", "4e", 0.0105, 0.6903, 0.7627], ["Se", "4e", 0.1473, 0.6957, 0.4812], ["Se", "4e", 0.2256, 0.065, 0.1639], ["Se", "4e", 0.2292, 0.5674, 0.1479], ["Se", "4e", 0.3398, 0.0442, 0.8714], ["Se", "4e", 0.345, 0.5416, 0.885], ["Se", "4e", 0.4364, 0.1938, 0.5487], ["Se", "4e", 0.4432, 0.7148, 0.2196]]}}, "measured": ["Measured at an unlisted temperature: a = 6.243 Å, b = 23.633 Å, c = 12.356 Å and β = 106.66° (Wacker and Kutoglu, Zeitschrift für Kristallographie - New Crystal Structures, 2003; COD 8100311). The relaxed volume is 1.7% smaller. In the measured cell, the relaxed fractional coordinates put every atom within 0.19 Å of its measured place. One As atom's 3 nearest Se in the measured crystal lie at a mean of 2.38 Å, and in the relaxed one the same atoms lie at a mean of 2.47 Å. Either the calculation or the measurement may be at fault, since published coordinates are often much less sure than the cell."], "notes_on_the_results": {"notes": ["Relaxed TlAsSe₂: space group P2_1/c, 64 atoms in the primitive cell, 26.82 Å³ per atom, 6.77 g/cm³", "Neighbours: Tl1 and Tl3 have 7 Se at 3.14 to 3.45 Å. Tl2 and Tl4 have 7 Se at 3.12 to 3.63 Å, 1 As at 3.48 Å and 1 Tl at 3.75 Å [2 more As at 3.93 to 4.01 Å]. As1 and As4 have 4 Se at 2.39 to 2.76 Å. As2 and As3 have 3 Se at 2.39 to 2.57 Å and 1 Tl at 3.48 Å. Se1 has 2 As at 2.44 and 2.75 Å (89° apart) and 4 Tl at 3.22 to 3.63 Å. Se2 and Se5 have 1 As at 2.39 Å and 4 Tl at 3.12 to 3.44 Å. Se3 has 2 As at 2.47 and 2.76 Å (88° apart) and 4 Tl at 3.14 to 3.55 Å. Se4, Se6 and Se7 have 2 As at 2.41 to 2.70 Å (92 to 93° apart) and 3 Tl at 3.17 to 3.45 Å. Se8 has 2 As at 2.41 and 2.73 Å (96° apart) and 3 Tl (2 at 3.19 and 1 at 3.31 Å).", "DFT ends in this structure both from the starting structure and from a learned potential's guess.", "Formation energy: −0.224 eV per atom, from hcp Tl (space group P6_3/mmc), grey As (space group R-3m) and trigonal Se (space group P3_121).", "Magnetism: no moments survive from a start with parallel spins.", "Band gap (PBE+D3): 0.77 eV, indirect, from a point near k = (0.44, 0, −0.32) to the zone-boundary point k = (0.5, 0, 0). At their nearest, the two edges' k-points lie 0.20 Å⁻¹ apart. The least direct gap is 0.84 eV, at a point near k = (0.47, 0, −0.31). Spin–orbit coupling, which is left out, may narrow or close this gap. In our tests on 202 insulators with thallium, pooled over methods from PBE and r²SCAN to hybrids and G₀W₀, it took 0.15 eV off the gap in the median, and up to 1.0. Here k is in the reciprocal axes of the conventional cell."]}, "run_times": {"this_calculation": ["The learned potential PET-MAD, first guess at the structure, which DFT may not use (64 atoms): 17 s on 4 vCPUs (Intel Xeon).", "PBE+D3 single point, 2 runs (64 atoms, 8 k-points, spin-polarised): 41 to 92 s each on 16 vCPUs.", "PBE+D3 relaxation, 5 runs (64 atoms): from 61 s (24 k-points, 2 steps) to 3.2 min (8 k-points, 16 steps) on 16 vCPUs, summing to 10 min.", "PBE+D3 single point with band energies, 3 runs (64 atoms, 18 k-points): from 1.7 min (bands at 43 k-points) to 4.3 min (bands at 45 k-points) on 16 vCPUs, summing to 9.1 min.", "s-dftd3, D3 dispersion energies at several volumes (64 atoms): 1 s on 4 vCPUs (Intel Xeon).", "Together these used 5.7 vCPU-hours."]}}